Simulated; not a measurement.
{"formula": "Cs4Pb3Cl10", "space_group": "I4/mmm", "property": "orbital make-up of the electronic states", "method": {"name": "r²SCAN+rVV10, with Löwdin's projections of the states", "program": "our DFT code", "known_error": "In our tests on 61 crystals, our DFT code and VASP agreed within 0.05 eV on a centre and 1 point on a share nine times in ten, but another choice of orbitals often changes a share by 10 to 60% of itself, and typically moves a centre by 0.1 eV, or by 0.3 for an early metal's d and 0.7 for a metal's p."}, "notes": ["Our DFT code projects the states on free atoms' orbitals, made orthogonal by Löwdin's method, and our own script averages over energy, so counts and shares are approximate.", "A shell's centre is the mean energy of the middle 80% of its filled states, over all its element's atoms, and its marks are the means around their 10% and 90% points. Its count includes its share of the bonds, so a formally empty shell has one too.", "Energies are from the valence-band top, and states are counted down to −17 eV. A shell may have gaps between its marks, so its centre is a mean and needn't be a level. Weight in a distant band can pull a mark far out, and the centre too.", "The shares of the highest filled and the lowest empty state are means over any states that are degenerate with them. Those within 0.3 eV can differ, since a flatter band nearby can outweigh that state.", "The rest of the states lies in shells that aren't named, such as most elements' outer s, or in no orbital, as between the atoms. Most metals' empty p shells aren't projected on, so their neighbours' counts and shares take in part of that weight.", "The empty d shell of Cs isn't projected on, so the other atoms' shares take in part of that weight.", "These states are calculated without spin–orbit coupling, which would split Cs 5p and Pb 6p.", "The remaining notes are on the crystal's structure and ground state.", "Without spin–orbit coupling, the gap in r²SCAN+rVV10 of a halide of Tl or Pb is typically about 10% too narrow.", "With spin–orbit coupling a gap in r²SCAN+rVV10 is usually too narrow, so it needn't be nearer the real one than the gap without."], "values": {"filled_shells": {"Cs 5p": {"electrons_per_atom": 6.0, "centre_eV": -8.04, "lower_mark_eV": -8.1, "upper_mark_eV": -7.9}, "Pb 6s": {"electrons_per_atom": 1.9, "centre_eV": -6.68, "lower_mark_eV": -9.4, "upper_mark_eV": -1.1}, "Pb 6p": {"electrons_per_atom": 1.3, "centre_eV": null, "lower_mark_eV": null, "upper_mark_eV": -2.5}, "Cl 3p": {"electrons_per_atom": 5.6, "centre_eV": -2.75, "lower_mark_eV": -4.2, "upper_mark_eV": -2.0}}, "shares_within_0.3_eV_of_the_valence_band_top_percent": {"Cl 3p": 63, "Pb 6s": 31, "Pb 6p": 4, "the rest": 2}, "shares_within_0.3_eV_of_the_conduction_band_bottom_percent": {"Pb 6p": 82, "Cl 3p": 3, "the rest": 15}, "shares_of_the_highest_filled_state_percent": {"Cl 3p": 65, "Pb 6s": 33, "Pb 6p": 2, "the rest": 1}, "shares_of_the_lowest_empty_state_percent": {"Pb 6p": 83, "Cl 3p": 1, "the rest": 16}}, "structure": {"cell": {"a": 5.616, "c": 39.421}, "sites": [["Cs", "4e", 0, 0, 0.3005], ["Cs", "4e", 0, 0, 0.4312], ["Pb", "2a", 0, 0, 0], ["Pb", "4e", 0, 0, 0.1439], ["Cl", "4c", 0, 0.5, 0], ["Cl", "4e", 0, 0, 0.0714], ["Cl", "4e", 0, 0, 0.2151], ["Cl", "8g", 0, 0.5, 0.1393]], "relaxed_in": "r²SCAN+rVV10", "starting_structure": "a calculated one from the Alexandria database"}, "ground_state": {"method": "r²SCAN+rVV10", "program": "our DFT code", "energy_above_hull_meV_per_atom": 25, "magnetic_order": "none"}, "notes_on_the_results": {"notes": ["Part of Pb 6p lies far down, among the s bands, which pull its lower mark down to −15.2 eV, and can pull its centre too, which comes out at −5.83 eV, so neither is given as a value.", "The highest energy at which Cs 5p holds most of the states is −7.88 eV, with no empty range between that and the next filled states."]}, "run_times": {"this_property": ["Our DFT code, r²SCAN+rVV10 single point with density of states (17 atoms, 5×5×5 k-mesh, 10×10×10 k-mesh for the density of states): 65 s on 16 vCPUs (Intel Xeon)."]}}